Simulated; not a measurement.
{"formula": "AgMoO2(AsO4)", "space_group": "P2_12_12_1", "property": "effective masses", "method": {"name": "r²SCAN without spin–orbit coupling or phonons, as the bare bands' conductivity masses, averaged over each edge's carriers at 300 K", "program": "The DFT code and BoltzTraP2 26.3.1", "known_error": "We have no test on bands as narrow as its holes', whose masses depend strongly on the functional, and whose real carriers often hop as small polarons, while in our tests the electrons' masses of 12 semiconductors were 8% off HSE06's."}, "notes": ["A carrier's mass is the harmonic mean over directions.", "The distance to the next band is the least at one k-point, among the states within 0.1 eV of the edge.", "Coordinates of k are in the reciprocal axes of the conventional cell.", "The remaining notes are on the crystal's structure and ground state.", "r²SCAN puts Cu's and Ag's filled d levels too high, so such a compound's gap is typically 0.8 to 1.5 eV too narrow, and can close."], "caution": "Some of these results are doubtful; see the notes after them.", "values": {"electron_mass_mₑ": 2.1, "electron_masses_by_direction_mₑ": {"along a": 1.2, "along c": 2.7, "along b": 4.1}, "electron_density_of_states_mass_mₑ": 3.5, "effective_density_of_conduction_states_at_300_K_per_cm3": 1.6e+20, "conduction_bottom_at": "zone-boundary point k = (0.5, 0.5, 0)", "distance_to_the_next_conduction_band_eV": 0.0, "hole_mass_mₑ": 15, "hole_masses_by_direction_mₑ": {"along c": 10, "along a": 16, "along b": 23}, "hole_density_of_states_mass_mₑ": 18, "effective_density_of_valence_states_at_300_K_per_cm3": 1.9e+21, "valence_top_at": "near k = (0.4, 0.25, 0)", "distance_to_the_next_valence_band_eV": 0.0}, "structure": {"cell": {"a": 6.547, "b": 7.494, "c": 10.044}, "sites": [["Ag", "4a", 0.0154, 0.1459, 0.5059], ["Mo", "4a", 0.2376, 0.7036, 0.3191], ["As", "4a", 0.2444, 0.7084, 0.6606], ["O", "4a", 0.0374, 0.8436, 0.6665], ["O", "4a", 0.0541, 0.1482, 0.1681], ["O", "4a", 0.2294, 0.9114, 0.3887], ["O", "4a", 0.2484, 0.4107, 0.02], ["O", "4a", 0.2405, 0.7483, 0.1491], ["O", "4a", 0.2487, 0.5827, 0.7985]], "relaxed_in": "r²SCAN", "starting_structure": "a calculated one from the Materials Project"}, "ground_state": {"method": "r²SCAN", "program": "dft", "energy_above_hull_meV_per_atom": 0, "magnetic_order": "none"}, "notes_on_the_results": {"notes": ["Two bands meet at the conduction bottom, to within 5 meV.", "HSE06 puts the valence top at zone-boundary point k = (0, 0, 0.5), so the holes' masses may differ from these."]}, "run_times": {"this_property": ["r²SCAN single point with band energies, 6 runs (36 atoms, 24 k-points): from 15 s (bands at 30 k-points) to 3.2 min (bands at 320 k-points) on 16 vCPUs, summing to 10 min.", "r²SCAN single point with band energies (36 atoms, 24 k-points, bands at 2 k-points): 29 s on 4 vCPUs (AMD EPYC).", "BoltzTraP2, band interpolation and Boltzmann transport (36 atoms, 12 bands, 462 irreducible k-points): 11 s on 4 vCPUs (AMD EPYC).", "Together these used 2.8 vCPU-hours."]}}